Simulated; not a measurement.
{"material": "Mo₃Ga on CdZnTe₂(001)", "family": "metallic compounds on III–V and II–VI semiconductors", "design": {"semiconductor": "CdZnTe2", "face": "(001)", "contact": "Mo3Ga"}, "name": "Mo₃Ga on CdZnTe₂(001)", "semiconductor": "CdZnTe2", "semiconductor_face": "(001)", "contact": "Mo3Ga", "contact_structure": "relaxed from COD 4003990", "contact_space_group": "Pm-3n", "spin": "none, so any magnetic order is left out", "terminating_element": null, "segregated_element": null, "method": "Periodic cells of alternating semiconductor and contact, each with two interfaces and its own orientation of the contact, which takes the strain. The learned potential PET-MAD chose each cell's endings and arrangement. Our DFT code then relaxed all but the semiconductor's middle in r²SCAN (PAW, 480 eV). A barrier joins r²SCAN's Fermi level to the bulk's HSE06 band edges through the electrostatic potential in that middle, with spin–orbit coupling in the valence edge. It and the interface energy are means of the cell's two interfaces. The interface energy is against the bulk semiconductor and the strained contact, whose strain energy is the learned potential's, at the chemical potentials given, which are in the middle of any range that is left free, and against the pure element for any added atoms. That with no reservoir has each cell at the potentials that favour it least, of those that the two crystals allow with the difference between the two mixed elements held as given. A relaxation has settled once its forces are under 0.12 eV/Å and the next step promises under 0.03 eV, or once they are under 0.35 eV/Å and two steps have gained under 0.03 eV.", "check_against_measurements": {"summary": "This method failed its comparison with measurements on such contacts. Against 47 published barriers of cleanly laid contacts on III–V crystals, nearly all pure metals and two on an antimony-covered face, it was 0.30 eV off (root mean square), and 0.19 eV too low on average. The difference between two contacts on one crystal was 0.22 eV off, which is worse than the 0.17 eV of predicting none, though the difference between two semiconductors under one metal did beat that. These compounds, the ordered alloys and interface energies are unchecked. So these values are this method's, and aren't known to be a real contact's.", "properties": {}}, "notes": ["with one cell, the barrier is that of the arrangement found, and another search could give a different one", "every interface is clean and at 0 K; the search lets the outer 3 to 4 Å of each crystal mix, which for a reactive metal can take up most or all of the contact, as that may be only 11 Å thick", "the search is short and can miss the lowest arrangement, and the barriers have no image lowering or band bending", "the k-mesh is shifted to leave out the zone's centre, so states at a band's very edge aren't sampled; a negative barrier means that the Fermi level lies in the band, and its size is rough", "VASP supplied the band edges' small steps from the k-mesh to the true extrema, and the spin–orbit shift", "the two mixed elements' chemical potentials differ as the energies of formation of CdTe and ZnTe do, or as nearly as the contact allows", "CdZnTe₂ is an ordered crystal, which stands for the alloy with equal parts", "a parent compound's calculated gap is 0.2 to 0.4 eV too narrow, so this crystal's is probably narrower than the real alloy's", "the comparison with measurements above has no II–VI crystal; in a separate one, electron barriers on ZnS, ZnTe and CdTe were nearly 0.4 eV too low"], "caution": "Some of these results are doubtful; see the notes after them.", "electron_barrier_eV": 1.0, "hole_barrier_eV": 0.47, "hse06_band_gap_eV": 1.48, "interface_energy_J_per_m2": 1.72, "interface_energy_with_no_reservoir_J_per_m2": 2.04, "values_are": "means over the cells", "cells_without_a_result": 0, "barrier_standard_error_eV": 0.14, "barrier_standard_error_is": "from the 0.14 eV by which such a contact's cells usually scatter", "chemical_potentials_against_the_elements_eV": {"Cd": -0.56, "Zn": -0.56, "Te": -0.56, "Mo": -0.13, "Ga": -0.38}, "cells": [{"contact_face": "(100)", "contact_strains_percent": [1.1, 1.1], "area_angstrom2": 99.8, "formula": "Cd20Ga30Mo80Te45Zn20", "electron_barrier_eV": 1.0, "hole_barrier_eV": 0.47, "interface_energy_J_per_m2": 1.72, "k_mesh": [4, 4, 1], "largest_force_eV_per_angstrom": 0.092, "relaxation_settled": true, "thickest_mixed_layer_angstrom": 0.0, "contact_atoms": 110, "contact_atoms_over_3.6_angstrom_from_the_semiconductors": 78, "structure_from_the_learned_potential": {"lattice_angstrom": [[4.468, 8.936, 0.0], [-8.936, 4.468, 0.0], [-2.233, 4.883, 44.343]], "species": ["Ga", "Mo", "Mo", "Ga", "Mo", "Mo", "Mo", "Mo", "Ga", "Mo", "Mo", "Ga", "Mo", "Mo", "Mo", "Mo", "Mo", "Mo", "Mo", "Mo", "Mo", "Ga", "Ga", "Mo", "Ga", "Mo", "Ga", "Mo", "Ga", "Te", "Te", "Cd", "Te", "Te", "Te", "Cd", "Cd", "Cd", "Cd", "Te", "Te", "Te", "Te", "Te", "Zn", "Zn", "Zn", "Zn", "Zn", "Te", "Te", "Te", "Te", "Te", "Cd", "Cd", "Cd", "Cd", "Cd", "Te", "Te", "Te", "Te", "Te", "Zn", "Zn", "Zn", "Zn", "Zn", "Te", "Te", "Te", "Te", "Te", "Cd", "Cd", "Cd", "Cd", "Cd", "Te", "Te", "Te", "Te", "Te", "Zn", "Zn", "Zn", "Zn", "Zn", "Te", "Te", "Te", "Te", "Te", "Cd", "Cd", "Cd", "Cd", "Cd", "Te", "Te", "Te", "Te", "Te", "Zn", "Zn", "Zn", "Te", "Zn", "Te", "Te", "Te", "Te", "Zn", "Ga", "Mo", "Ga", "Ga", "Ga", "Mo", "Mo", "Mo", "Ga", "Mo", "Mo", "Mo", "Mo", "Mo", "Mo", "Mo", "Mo", "Ga", "Mo", "Mo", "Mo", "Mo", "Mo", "Mo", "Ga", "Ga", "Mo", "Mo", "Ga", "Mo", "Mo", "Mo", "Mo", "Mo", "Mo", "Mo", "Mo", "Mo", "Mo", "Mo", "Mo", "Ga", "Ga", "Ga", "Ga", "Mo", "Mo", "Mo", "Mo", "Mo", "Mo", "Mo", "Mo", "Ga", "Ga", "Ga", "Ga", "Mo", "Mo", "Mo", "Mo", "Mo", "Mo", "Mo", "Mo", "Mo", "Mo", "Mo", "Mo", "Mo", "Mo", "Mo", "Mo", "Ga", "Ga", "Ga", "Ga", "Mo", "Mo", "Mo", "Mo"], "cartesian_positions_angstrom": [[-1.322, 11.007, -17.173], [-1.333, 2.637, -17.123], [-8.037, 6.004, -17.077], [-3.558, 6.545, -17.073], [-3.571, 3.749, -17.092], [-5.794, 4.87, -17.074], [0.922, 7.113, -17.07], [-1.32, 8.227, -17.067], [0.911, 4.323, -17.044], [-3.549, 9.331, -17.056], [-5.809, 10.461, -17.046], [3.14, 8.779, -16.985], [-1.337, 5.447, -15.796], [-5.768, 7.666, -15.719], [-3.513, 12.103, -15.701], [0.873, 9.907, -15.634], [-5.255, 3.153, -14.824], [-1.842, 9.89, -14.819], [0.305, 3.215, -14.707], [-0.736, 1.063, -14.69], [-4.144, 5.428, -14.688], [-2.414, 3.239, -14.7], [-6.895, 5.505, -14.669], [-3.002, 7.642, -14.674], [-0.197, 7.593, -14.669], [1.497, 5.466, -14.652], [-4.687, 9.865, -14.647], [2.608, 7.595, -14.574], [-1.39, 5.346, -13.19], [-4.031, 12.623, -13.005], [1.581, 9.586, -12.903], [-4.87, 7.111, -12.357], [1.498, 3.822, -12.302], [-4.613, 4.002, -12.27], [-2.232, 8.935, -12.245], [2.143, 6.651, -11.678], [-2.244, 2.637, -10.739], [-1.962, 6.2, -10.766], [-2.282, 11.334, -10.586], [-4.419, 6.702, -9.426], [-4.74, 11.196, -9.374], [0.146, 2.229, -9.416], [0.32, 6.679, -9.304], [0.004, 11.115, -9.041], [-4.476, 4.547, -7.808], [-4.471, 8.934, -7.903], [-0.047, 0.067, -7.891], [0.032, 4.384, -7.877], [0.009, 8.798, -7.759], [-6.702, 4.468, -6.376], [2.234, 4.468, -6.376], [2.234, 8.936, -6.376], [-2.234, 4.468, -6.376], [-2.234, 8.936, -6.376], [-2.234, 11.169, -4.653], [-6.702, 6.702, -4.653], [2.234, 6.702, -4.653], [-2.234, 2.234, -4.653], [-2.234, 6.702, -4.653], [0.0, 11.169, -2.929], [-4.468, 6.702, -2.929], [-4.468, 11.169, -2.929], [0.0, 2.234, -2.929], [0.0, 6.702, -2.929], [-4.468, 4.468, -1.464], [-4.468, 8.936, -1.464], [0.0, 0.0, -1.464], [0.0, 4.468, -1.464], [0.0, 8.936, -1.464], [-6.702, 4.468, 0.0], [2.234, 4.468, 0.0], [2.234, 8.936, 0.0], [-2.234, 4.468, 0.0], [-2.234, 8.936, 0.0], [-2.234, 11.169, 1.724], [-6.702, 6.702, 1.724], [2.234, 6.702, 1.724], [-2.234, 2.234, 1.724], [-2.234, 6.702, 1.724], [0.0, 11.169, 3.447], [-4.468, 6.702, 3.447], [-4.468, 11.169, 3.447], [0.0, 2.234, 3.447], [0.0, 6.702, 3.447], [-4.468, 4.468, 4.912], [-4.468, 8.936, 4.912], [0.0, 0.0, 4.912], [0.0, 4.468, 4.912], [0.0, 8.936, 4.912], [-6.702, 4.468, 6.376], [2.234, 4.468, 6.376], [2.234, 8.936, 6.376], [-2.234, 4.468, 6.376], [-2.234, 8.936, 6.376], [-2.239, 11.15, 8.175], [-6.674, 6.713, 8.122], [2.324, 6.69, 8.068], [-2.128, 2.258, 8.121], [-2.418, 6.719, 8.048], [-0.066, 6.694, 9.648], [0.035, 2.128, 9.856], [-4.485, 11.248, 9.867], [-4.473, 6.466, 9.88], [0.103, 11.0, 9.985], [-4.672, 8.851, 10.713], [0.108, 4.451, 10.872], [0.328, 8.683, 11.303], [2.144, 4.577, 12.618], [-4.605, 2.502, 12.596], [-2.159, 9.194, 12.674], [-8.677, 4.637, 12.774], [-1.869, 4.002, 13.319], [-5.097, 5.652, 13.396], [-4.14, 10.792, 13.485], [1.221, 8.057, 13.547], [-4.15, 3.566, 15.004], [-6.919, 3.589, 15.054], [-0.173, 5.91, 15.085], [-2.485, 1.365, 15.074], [2.575, 5.863, 15.089], [-0.776, 10.332, 15.081], [-2.929, 5.905, 15.092], [-4.622, 8.128, 15.115], [3.647, 8.114, 15.133], [-1.875, 8.044, 15.187], [1.5, 3.583, 15.202], [0.36, 1.401, 15.231], [-1.263, 3.593, 16.081], [-5.814, 5.859, 16.092], [0.91, 8.092, 16.186], [-3.576, 10.339, 16.183], [-3.548, 4.734, 17.416], [-8.029, 4.187, 17.457], [-5.778, 3.051, 17.46], [0.918, 5.284, 17.489], [-5.795, 8.641, 17.486], [-3.563, 1.943, 17.488], [-1.323, 0.832, 17.505], [-1.318, 9.214, 17.497], [3.136, 6.968, 17.505], [-3.532, 7.531, 17.514], [-1.313, 6.403, 17.531], [0.922, 2.504, 17.575], [-3.556, 10.321, 18.645], [0.903, 8.091, 18.674], [-5.763, 5.842, 18.664], [-1.338, 3.628, 18.651], [-4.114, 3.622, 19.903], [0.349, 1.376, 19.947], [-1.879, 8.081, 19.932], [2.586, 5.851, 19.93], [-0.762, 10.325, 19.922], [3.704, 8.09, 19.931], [-2.993, 5.848, 19.916], [1.477, 3.624, 19.947], [-6.906, 3.622, 19.919], [-2.438, 1.391, 19.943], [-4.674, 8.087, 19.939], [-0.196, 5.845, 19.95], [-3.553, 10.325, 21.161], [0.914, 8.089, 21.176], [-5.787, 5.85, 21.149], [-1.322, 3.619, 21.152], [-8.027, 4.177, 22.378], [-3.56, 1.947, 22.388], [-5.794, 8.648, 22.377], [-1.327, 6.414, 22.387], [-1.318, 9.207, 22.387], [3.145, 6.969, 22.384], [-3.555, 4.735, 22.384], [0.914, 2.502, 22.38], [-5.784, 3.059, 22.38], [-1.319, 0.824, 22.388], [-3.548, 7.526, 22.381], [0.916, 5.292, 22.386], [-3.556, 10.324, 23.593], [0.912, 8.089, 23.613], [-5.791, 5.848, 23.614], [-1.325, 3.616, 23.613], [-4.112, 3.622, 24.858], [0.346, 1.374, 24.807], [-1.886, 8.086, 24.839], [2.582, 5.85, 24.831], [-0.762, 10.322, 24.852], [3.702, 8.085, 24.837], [-2.999, 5.85, 24.853], [1.471, 3.623, 24.809], [-6.905, 3.626, 24.829], [-2.439, 1.382, 24.847], [-4.685, 8.084, 24.808], [-0.204, 5.853, 24.831], [-3.55, 10.317, 26.087], [0.907, 8.09, 26.153], [-5.761, 5.838, 26.112], [-1.346, 3.626, 26.104]]}, "structure_relaxed_in_r2scan": {"lattice_angstrom": [[4.468, 8.936, 0.0], [-8.936, 4.468, 0.0], [-2.188, 4.891, 44.348]], "species": ["Ga", "Mo", "Mo", "Ga", "Mo", "Mo", "Mo", "Mo", "Ga", "Mo", "Mo", "Ga", "Mo", "Mo", "Mo", "Mo", "Mo", "Mo", "Mo", "Mo", "Mo", "Ga", "Ga", "Mo", "Ga", "Mo", "Ga", "Mo", "Ga", "Te", "Te", "Cd", "Te", "Te", "Te", "Cd", "Cd", "Cd", "Cd", "Te", "Te", "Te", "Te", "Te", "Zn", "Zn", "Zn", "Zn", "Zn", "Te", "Te", "Te", "Te", "Te", "Cd", "Cd", "Cd", "Cd", "Cd", "Te", "Te", "Te", "Te", "Te", "Zn", "Zn", "Zn", "Zn", "Zn", "Te", "Te", "Te", "Te", "Te", "Cd", "Cd", "Cd", "Cd", "Cd", "Te", "Te", "Te", "Te", "Te", "Zn", "Zn", "Zn", "Zn", "Zn", "Te", "Te", "Te", "Te", "Te", "Cd", "Cd", "Cd", "Cd", "Cd", "Te", "Te", "Te", "Te", "Te", "Zn", "Zn", "Zn", "Te", "Zn", "Te", "Te", "Te", "Te", "Zn", "Ga", "Mo", "Ga", "Ga", "Ga", "Mo", "Mo", "Mo", "Ga", "Mo", "Mo", "Mo", "Mo", "Mo", "Mo", "Mo", "Mo", "Ga", "Mo", "Mo", "Mo", "Mo", "Mo", "Mo", "Ga", "Ga", "Mo", "Mo", "Ga", "Mo", "Mo", "Mo", "Mo", "Mo", "Mo", "Mo", "Mo", "Mo", "Mo", "Mo", "Mo", "Ga", "Ga", "Ga", "Ga", "Mo", "Mo", "Mo", "Mo", "Mo", "Mo", "Mo", "Mo", "Ga", "Ga", "Ga", "Ga", "Mo", "Mo", "Mo", "Mo", "Mo", "Mo", "Mo", "Mo", "Mo", "Mo", "Mo", "Mo", "Mo", "Mo", "Mo", "Mo", "Ga", "Ga", "Ga", "Ga", "Mo", "Mo", "Mo", "Mo"], "cartesian_positions_angstrom": [[-1.367, 11.021, -17.183], [-1.394, 2.674, -17.124], [-8.085, 6.018, -17.101], [-3.619, 6.56, -17.127], [-3.627, 3.783, -17.112], [-5.846, 4.889, -17.099], [0.872, 7.136, -17.082], [-1.378, 8.229, -17.091], [0.87, 4.34, -17.067], [-3.596, 9.338, -17.095], [-5.833, 10.481, -17.075], [3.092, 8.812, -16.976], [-1.398, 5.478, -15.806], [-5.823, 7.678, -15.75], [-3.565, 12.048, -15.751], [0.791, 9.947, -15.694], [-5.35, 3.153, -14.77], [-1.904, 9.945, -14.763], [0.237, 3.217, -14.709], [-0.812, 1.168, -14.631], [-4.194, 5.452, -14.707], [-2.508, 3.264, -14.726], [-6.948, 5.527, -14.714], [-3.052, 7.647, -14.701], [-0.234, 7.619, -14.695], [1.495, 5.495, -14.643], [-4.725, 9.827, -14.678], [2.59, 7.563, -14.54], [-1.466, 5.368, -13.2], [-4.027, 12.739, -13.048], [1.49, 9.553, -12.95], [-4.916, 7.18, -12.388], [1.457, 3.864, -12.275], [-4.58, 4.044, -12.283], [-2.282, 8.896, -12.231], [2.152, 6.652, -11.677], [-2.208, 2.754, -10.874], [-1.952, 6.199, -10.731], [-2.201, 11.356, -10.598], [-4.431, 6.688, -9.413], [-4.679, 11.199, -9.422], [0.12, 2.205, -9.419], [0.334, 6.66, -9.278], [0.091, 11.1, -9.069], [-4.473, 4.526, -7.81], [-4.463, 8.929, -7.912], [-0.057, 0.056, -7.89], [0.023, 4.352, -7.87], [0.001, 8.79, -7.76], [-6.702, 4.468, -6.376], [2.234, 4.468, -6.376], [2.234, 8.936, -6.376], [-2.234, 4.468, -6.376], [-2.234, 8.936, -6.376], [-2.234, 11.169, -4.653], [-6.702, 6.702, -4.653], [2.234, 6.702, -4.653], [-2.234, 2.234, -4.653], [-2.234, 6.702, -4.653], [0.0, 11.169, -2.929], [-4.468, 6.702, -2.929], [-4.468, 11.169, -2.929], [0.0, 2.234, -2.929], [0.0, 6.702, -2.929], [-4.468, 4.468, -1.464], [-4.468, 8.936, -1.464], [0.0, 0.0, -1.464], [0.0, 4.468, -1.464], [0.0, 8.936, -1.464], [-6.702, 4.468, 0.0], [2.234, 4.468, 0.0], [2.234, 8.936, 0.0], [-2.234, 4.468, 0.0], [-2.234, 8.936, 0.0], [-2.234, 11.169, 1.724], [-6.702, 6.702, 1.724], [2.234, 6.702, 1.724], [-2.234, 2.234, 1.724], [-2.234, 6.702, 1.724], [0.0, 11.169, 3.447], [-4.468, 6.702, 3.447], [-4.468, 11.169, 3.447], [0.0, 2.234, 3.447], [0.0, 6.702, 3.447], [-4.468, 4.468, 4.912], [-4.468, 8.936, 4.912], [0.0, 0.0, 4.912], [0.0, 4.468, 4.912], [0.0, 8.936, 4.912], [-6.702, 4.468, 6.376], [2.234, 4.468, 6.376], [2.234, 8.936, 6.376], [-2.234, 4.468, 6.376], [-2.234, 8.936, 6.376], [-2.236, 11.143, 8.177], [-6.687, 6.71, 8.125], [2.312, 6.694, 8.059], [-2.146, 2.264, 8.121], [-2.447, 6.718, 8.03], [-0.084, 6.712, 9.619], [0.015, 2.118, 9.862], [-4.493, 11.216, 9.858], [-4.476, 6.43, 9.882], [0.095, 10.99, 9.997], [-4.651, 8.818, 10.722], [0.233, 4.468, 10.778], [0.344, 8.646, 11.327], [2.195, 4.547, 12.578], [-4.669, 2.521, 12.576], [-2.195, 9.3, 12.682], [-8.385, 4.545, 12.828], [-1.81, 4.03, 13.383], [-5.019, 5.728, 13.454], [-4.273, 10.73, 13.433], [1.238, 8.103, 13.557], [-4.134, 3.566, 14.962], [-6.921, 3.579, 15.008], [-0.162, 5.926, 15.091], [-2.481, 1.371, 15.082], [2.537, 5.879, 15.069], [-0.774, 10.368, 15.07], [-2.864, 5.98, 15.058], [-4.627, 8.151, 15.149], [3.636, 8.129, 15.116], [-1.879, 8.071, 15.17], [1.463, 3.569, 15.119], [0.351, 1.479, 15.155], [-1.266, 3.596, 16.154], [-5.849, 5.879, 16.133], [0.908, 8.111, 16.22], [-3.558, 10.356, 16.172], [-3.554, 4.763, 17.407], [-8.037, 4.202, 17.425], [-5.776, 3.09, 17.436], [0.923, 5.316, 17.495], [-5.794, 8.672, 17.493], [-3.553, 1.966, 17.481], [-1.331, 0.829, 17.488], [-1.329, 9.234, 17.509], [3.141, 6.98, 17.508], [-3.547, 7.544, 17.527], [-1.304, 6.417, 17.539], [0.912, 2.524, 17.559], [-3.556, 10.335, 18.624], [0.906, 8.113, 18.655], [-5.76, 5.868, 18.647], [-1.346, 3.652, 18.636], [-4.113, 3.65, 19.902], [0.35, 1.403, 19.935], [-1.883, 8.103, 19.936], [2.586, 5.864, 19.924], [-0.77, 10.356, 19.925], [3.707, 8.113, 19.922], [-3.002, 5.865, 19.916], [1.471, 3.639, 19.941], [-6.912, 3.641, 19.891], [-2.445, 1.41, 19.933], [-4.674, 8.107, 19.944], [-0.203, 5.869, 19.951], [-3.557, 10.353, 21.147], [0.904, 8.109, 21.166], [-5.8, 5.86, 21.146], [-1.324, 3.636, 21.154], [-8.024, 4.199, 22.363], [-3.56, 1.97, 22.375], [-5.792, 8.667, 22.374], [-1.332, 6.433, 22.384], [-1.324, 9.229, 22.383], [3.14, 6.991, 22.363], [-3.559, 4.757, 22.381], [0.911, 2.521, 22.365], [-5.788, 3.089, 22.365], [-1.325, 0.847, 22.372], [-3.554, 7.544, 22.378], [0.909, 5.312, 22.378], [-3.568, 10.35, 23.581], [0.918, 8.103, 23.606], [-5.798, 5.872, 23.602], [-1.32, 3.634, 23.596], [-4.11, 3.647, 24.853], [0.348, 1.402, 24.795], [-1.884, 8.106, 24.826], [2.573, 5.872, 24.807], [-0.76, 10.351, 24.835], [3.702, 8.11, 24.81], [-3.007, 5.869, 24.847], [1.465, 3.638, 24.792], [-6.904, 3.641, 24.814], [-2.444, 1.406, 24.819], [-4.68, 8.109, 24.803], [-0.215, 5.875, 24.816], [-3.542, 10.333, 26.102], [0.893, 8.117, 26.137], [-5.764, 5.862, 26.111], [-1.358, 3.656, 26.112]]}}], "notes_on_the_results": {"notes": ["in cell 1 the two interfaces together are rich in the semiconductor's anions, as the search could choose among a face's endings and add atoms; a real contact with fewer to draw on could have another barrier", "the search could add or remove atoms at the chemical potentials given, as if from a reservoir, and the interface energy includes what that gained; had the two crystals been their only source, with pure elements left over or the alloy's proportions shifted, the same cells would give 2.04 J/m², or less if those elements reacted in turn", "along (001) this ordered alloy is a stack of pure planes, and the search tried only three of each face's four endings, so which parent compound's layer meets the contact, and a surplus of up to a plane, may come from that limit or from only a slight preference"]}, "run_times": ["structure search with the learned potential PET-MAD (195 atoms): 1,441 s on 16 vCPUs (AMD EPYC).", "r²SCAN relaxation in our DFT code (195 atoms): 405 s on 60 vCPUs (AMD EPYC).", "r²SCAN single point in our DFT code (195 atoms): 1,737 s on 60 vCPUs (Intel Xeon)."]}